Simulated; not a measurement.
{"film": "Ir", "face": "Ir(100)", "precursor": "Ir(CH2CHCH2)(CO)3", "co_reactants": ["CH3OH"], "about": "A calculated cycle of thermal atomic layer deposition (ALD), in growth on one face of the film itself, so it says nothing of nucleation on another material. Its values are calculated, and use a measurement only where they say so. The precursor and the process may never have been tried, and volatility wasn't calculated. * marks an adsorbed species, (g) a gas and (s) a solid. Formulas show which atoms are joined, and no multiple bonds.", "caveat": "In rev-vdW-DF2's tests of this slab with Cl, CO and an adatom, a finer k-mesh than the energies' moved an energy of adsorption by up to 0.009 eV (0.5%), a wider cell (where the site was the same) by 0.02 eV (0.9%), and more held layers by 0.06 eV (3.3%), where the percentages are of those energies' mean size. This face is as it was cut. A real clean Ir(100) takes on a denser, nearly hexagonal top layer, which many adsorbates undo, and which wasn't calculated.", "series": ["Thermal ALD on Ir(100) with CH3OH, in which the metal's precursor changes", "Thermal ALD on Ir(100) from Ir(CH2CHCH2)(CO)3, in which the co-reactant changes", "Thermal ALD from Ir(CH2CHCH2)(CO)3 and CH3OH, in which the film or its face changes"], "conditions": "Ir(CH2CHCH2)(CO)3 at 10 Pa for 2 s, then CH3OH at 100 Pa for 10 s, each followed by 5 s in vacuum.", "method": {"slab": "The slab was cut from the crystal at rev-vdW-DF2's lattice (a = 3.859 Å), and is 7.7 Å thick, with its lowest 60% of atoms held. In rev-vdW-DF2 its surface energy is 22% above that of the lowest face that was tried, (111).", "dft": "Plane-wave PAW DFT in our DFT code. Each adsorbed fragment and each step was calculated alone on a slab about 11 to 14 Å wide. Learned potentials proposed poses and paths, and rev-vdW-DF2 gave the structures and the adsorbates' harmonic vibrations. r²SCAN+rVV10, optB88-vdW and RPBE are single points on those. optB88-vdW is close kin to rev-vdW-DF2, so their agreement shows little. RPBE has no dispersion, and can leave a molecule unbound on those structures, which acts as a false barrier to its landing, so its kinetics means little for bulky precursors.", "network": "The steps were listed by rule: the loss of each ligand, the scissions of small fragments, chosen transfers of H and of ligands, and the ways to volatile products. A step outside that list may be faster. A metal complex or silane that any of our cycles doses is taken only in the pose in which it lands, even where a step makes it on the face. Some have a form that is lower by 0.2 to about 2 eV, so such a step can be far too slow. A larger ligand breaks down only by the one or two routes that a rough search with the learned potential PET-MAD found easiest, and takes H in one order. That choice matters: for one Ru precursor, adding other cycles' carbon fragments cut the growth 7 to 600 times, and the precursor's own deposition thousands of times.", "rates": "Harmonic transition-state theory, on the adsorbates' own modes less a saddle's lowest, with those under 50 cm⁻¹ raised to that, and ideal gases with their full entropy. There's no tunnelling, and equivalent paths count once. Diffusion and a molecule's landing in its adsorbed state are assumed to have no barrier. An atom joins or leaves a solid, with no barrier, as a bare adatom. On a flat face a lone one usually lies well above the solid, so the last ligand may leave more easily at a real step or island. A metal atom can also do so with one of the face's O, as at a kink, and in a further run with one halogen. Either can give etching, which may or may not be real. Where DFT's layers of a compound film's own elements, or of Al or Zn, gather into islands, atoms also pass straight between those and the solids, which can speed etching as well as growth, though a step's values are a lone adatom's. Other atoms first have to leave theirs.", "simulation": "Our own mean-field rate equations, with 15 sites a nm² and nothing fitted to measurements, ran from the clean face for up to 100 cycles. Residues can go on building up for thousands, so even a growth that isn't marked as still changing may later fall, or stop. By-products never return, one with a metal, Si or B but no C or H leaves no faster than its vapour pressure in that functional allows (where it isn't also a reactant, and the calculated solids and 100 Pa of O2 can make it up; RPBE's is often many powers of ten above the others', and can give false etching), and the face keeps its structure. In a cycle, residues stay on top and block the face, and a solid that their chemical potentials favour is only noted. The precursor was also run by itself, on the steps that all its cycles on this face share, and once more with its metal's carbides, nitrides, oxides and phosphides free to grow and one atomic layer of the film within reach. Any carbon of its own can also become graphite, with no barrier, in a third such run, and in no other. In those three its own O, and its N except on a nitride, are crowded as its other fragments are. No other solid has a surface of its own, so the model can miss the growth of an oxide that ends a real window. The cycles ended sooner only where they repeated exactly, or were very slow to integrate. Any others are marked as still changing if their deposit varied by over 5% plus 0.005 atoms a nm² in the last 30, unless they swing. A swing's mean can depend on the time steps. Bare foreign adatoms that are under 1e-20 a site name no solid, unless the face also holds islands of them, or bare carbon chains.", "crowding": "A fragment's binding weakens as in DFT's layers of it, or of one with the same two or more atoms other than H, and steeply beyond the densest, which a small cell can make too sharp for a large ligand. Any other, and NH3, is raised by the layer's spreading pressure times its van der Waals footprint, and if it's volatile by at most its binding. Any attraction in DFT's layers is left out, unless single atoms gather into islands. A gas with a calculated vapour pressure counts as volatile above 1e-4 Pa, a sharp switch that can itself start or stop the growth. Only this cycle's own layers lend their curves, so another cycle on this face may crowd the same fragment differently. A molecule that may lie on top of the layer takes almost no room, so one that evaporates slowly can pile up past a layer. A metal complex's saddle is raised as its reactants are, and any other by the mean of its two sides. There are no hydrogen bonds between unlike species, so NH3 and H2O are hindered too much. In 5678 of our rev-vdW-DF2 calculations of a fragment or a saddle in a layer of another, made after this rule was chosen, the mean rise was 0.52 eV, and 0.80 eV by this rule, whose mean error was 0.50 eV (77% of the rises' mean size). 40% of those layers were of O, CO, Cl or F, and 75% on pure metals. A full layer can jam, since a step's products need their whole size in it, which can give a false lack of growth. Growth can be very sensitive to those sizes: making one residue 7% smaller cut one cycle's a hundredfold, and giving fragments that differ only in H their own sizes, in place of one, moved some onsets by over 200 K, in several functionals alike. The model also assumes that H crowds only H, that bare metal atoms crowd only each other, that a co-reactant's own O, N, halogen, Si, B, Al or Zn species crowd only each other (but for O beside a halide or oxide precursor), and that all the rest crowd each other. In DFT's layers those groups do crowd each other. The assumption stands in for a real layer's defects and for reactions on top of it, so the groups' amounts can add up to more than a real face holds. One further run has a single group. Where a layer was calculated in two cells, and its lone fragment binds more strongly in the wider one than in the narrower, that gain is left out, as is any smaller repulsion."}, "checks_against_measurements": ["This model missed our pass mark against published processes (70% of each outcome right, and temperatures within 50 K, better than guessing their median and 75% in order). So did an earlier version, whose cases guided its changes. It ran at its own doses, on flat faces, and is fitted to no case, but wasn't built blind to any. Growth counted, self-limited or not, at any temperature that the paper tried, unless one foreign solid stayed favoured. The figures are rev-vdW-DF2's. Its new cases are too few for a pass. Of 6 processes that grew the metal, it grew it in 3, but all of those are just old cases with one more dose. In 6 that grew an oxide or a nitride, it grew no metal, but nothing else either. For 7 precursors, its temperatures of decomposition were a mean 219 K from the published ones (42% of the absolute temperature; +162 K with its sign), or 120 K (23%; +40 K) if their carbon can become graphite, against 85 K for guessing their median. Many of the published ones are only upper bounds, and one is disputed. On the old cases, which are no test of the changes, it grew the metal in 19 of the 24 that did (RPBE in 4, and rev-vdW-DF2 in 2 if every adsorbate crowds every other), and wrongly in 3 of the 11 that didn't. It was off by 78 K (16%; +58 K) in 18 lowest reported temperatures of growth, against 47 K for guessing, and by 267 K (50%; +255 K) in 8 of decomposition, or 126 K (24%; +37 K) with graphite, against 86 K. Temperatures outside 50 to 650 °C count as those ends, and without graphite 9 of the 15 precursors didn't decompose below 650 °C. Most of the processes that grew the metal burn the ligands of Ru, Rh or Ir, and none confirms the model's growth from a chloride, or of a silicide or an aluminide.", "The model also missed our pass mark on published processes for Co, Cu, Ni, Pt, W and four nitrides, with no silicide or aluminide among them. They were listed beforehand, but the model was then changed after runs on closely related cycles, and a few weren't calculated. In rev-vdW-DF2 it grew the metal in 13 of 15 that did (7 if every adsorbate crowds every other, and 4 in RPBE), though two of those were only a Cu precursor's own decomposition. The count stayed at 13 until more of nitrogen's steps were added, which made it 14, but that came after these results had been seen, so the gain is no test. It grew the metal in just 2 of 12 more that had been set aside as poorer tests. It grew a conducting nitride in 2 of 10 that did, and only from 450 °C. Of 28 that gave an oxide, another nitride or nothing, it wrongly grew the conductor in 11 (4 with that crowding), and nothing in 14. With O₂ or O₃ as the only co-reactant, all 12 processes of Co, Cu, Ni and W really gave oxides, but it gave the metal in 7. It was off by a mean 122 K (23% of the absolute temperature; +89 K with its sign) in 11 lowest reported temperatures of growth, most of all on the nitrides, against 79 K for guessing their median. In 11 temperatures of decomposition, many only bounds and none on Cu or Ni, it was off by 264 K (51%; +264 K), or 135 K (26%; +84 K) with graphite, against 66 K. Those figures count as 650 °C the 2 that didn't grow below that, and the 7 that didn't decompose (1 with graphite).", "Against the tabulated enthalpies of 26 whole reactions of 12 precursors (halides, carbonyls and RuO₄), for each molecule of precursor, the mean absolute error was 1.57 eV (47% of the mean size) in rev-vdW-DF2, 1.59 (47%) in r²SCAN+rVV10, 1.94 (57%) in optB88-vdW and 1.76 (52%) in RPBE. Every one was too far uphill in every method, so the methods' spread doesn't show this error. VASP repeated three of them in all but RPBE, and was a further 0.05 to 0.36 eV uphill (2% to 13% of the error). In rev-vdW-DF2, 93 differences between them of over 0.3 eV (5.1 on average) were 15% off, and 95% had the right sign. So rev-vdW-DF2 missed our pass mark (0.5 eV and 15%). For 3 that burn two precursors' ligands, the mean absolute error was 5.53 eV (8.9% of the mean size) in rev-vdW-DF2, 4.46 (7.1%) in r²SCAN+rVV10, 5.67 (9.1%) in optB88-vdW and 4.88 (7.8%) in RPBE. So rev-vdW-DF2 missed our pass mark (the same).", "Against 15 barriers of small molecules on Ru, Rh, Ir and NiAl, derived from measurements (three are those of functionals that match molecular beams, one of them RPBE), the mean absolute error was 0.41 eV (46% of the mean size) in rev-vdW-DF2, 0.50 (55%) in r²SCAN+rVV10, 0.35 (39%) in optB88-vdW and 0.16 (18%) in RPBE. On average rev-vdW-DF2 put the 7 from the gas 0.56 eV (77%) too low, the 5 splittings on the surface 0.29 eV (31%) too low and the 3 recombinations 0.28 eV (22%) too high. In rev-vdW-DF2, 29 differences between them of over 0.2 eV (0.87 on average) were 58% off, and 86% had the right sign. So rev-vdW-DF2 missed our pass mark (0.2 eV and 25%, with differences under 50% off and 85% right in sign). RPBE met it. Trends between faces are barely tested. No measured case had a halogen, a precursor or a large ligand, or was on Mo or a silicide.", "Against 9 binding energies of H, O and small molecules on Ru, Rh and Ir, derived from measurements, the mean absolute error was 0.33 eV (29% of the mean size) in rev-vdW-DF2, 0.49 (43%) in r²SCAN+rVV10, 0.33 (29%) in optB88-vdW and 0.29 (25%) in RPBE. In rev-vdW-DF2, all of them were too strong. RPBE's error is mostly that of NH₃ and two alkanes, which it binds too weakly or not at all. In rev-vdW-DF2, 7 differences between them of over 0.2 eV (0.61 on average) were 25% off, and 100% had the right sign. So rev-vdW-DF2 missed our pass mark (0.2 eV and 25%, with differences under 50% off and 85% right in sign). Trends between faces are barely tested. No measured case had a halogen, a precursor or a large ligand, or was on Mo or a compound."], "this_network": {"fragments": 48, "steps": {"with a saddle": 72, "with an estimated top": 2, "dropped, since a fragment of theirs falls apart by itself": 1, "left out for want of a value": 1}, "layers": 11, "left_out": ["C2H5* → CH3* + CH2*"]}, "how_steps_are_given": "Each functional's list is the reaction energy and the barrier (electronic, in eV), and log10 of the rate constant per second at 200, 300 and 400 °C. All are for the bare face, and count from reactants that lie apart, so crowding changes them. A rate is the constant times each reactant's coverage, and a landing's is for one site at its dose's pressure. The bonds and the prefactor are rev-vdW-DF2's, and the prefactor goes with the electronic barrier at 300 °C. The lists of fastest steps rank only scissions, chosen transfers and desorption, and not additions or most other reverse steps, which may be faster.", "cycle": {"simulation": "rev-vdW-DF2's at 250 °C", "outcome": "unlimited growth, with solid C favoured", "its last cycle's balance for each Ir atom, to two figures, without traces but with side reactions, which an endless supply of gas can make huge": "Ir(CH2CHCH2)(CO)3(g) → Ir(s) + 1.5 C2H2(g) + 3 CO(g) + H2(g)", "doubt": "For its gases to leave at 250 °C, the model's crowding has to weaken their binding: C2H2's by at least 1.8 eV. On a real face they may stay, or react in another way.", "route": "One closed route along that cycle's net flows, for one unit of Ir. Others run beside it, so its net reaction needn't be the balance. On balance this route takes up no CH3OH.", "net": {"reaction": "Ir(CH2CHCH2)(CO)3(g) → Ir(s) + 3/2 C2H2(g) + 3 CO(g) + H2(g)", "electronic energy, and free energy at 200, 300 and 400 °C with each gas at 1 bar, in eV": {"rev-vdW-DF2": [5.31, 1.82, 1.19, 0.56], "r²SCAN+rVV10": [5.68, 2.19, 1.56, 0.93], "optB88-vdW": [5.16, 1.66, 1.04, 0.41], "RPBE": [5.03, 1.54, 0.92, 0.29]}, "agreement": "The functionals agree on the sign at 300 °C, where they differ by up to 0.64 eV, or 54% of its mean size.", "by_other_methods": {"about": "Enthalpy at 298 K, partly from measurement. The gases and the solid's free atoms are in each method, in Gaussians, with rev-vdW-DF2's vibrations. The atoms condense by their elements' measured enthalpies of sublimation (CRC Handbook, 2000), and a compound forms from its elements in rev-vdW-DF2. It has no spin–orbit coupling, whose lowering of a heavy atom would put deposition further downhill. No rate or simulation uses it. Against the tabulated enthalpies of 12 reductions of gaseous halides and oxides by H₂, the mean absolute error was 0.46 eV (20% of the mean size) in ωB97M-V, 0.55 (23%) in ωB97M(2) and 0.35 (15%) in CCSD(T). So ωB97M-V missed our pass mark (0.5 eV and 15%). On the 26 reactions by which the slabs' methods were checked, the mean absolute error was 0.72 eV (21% of the mean size) in ωB97M-V, 0.85 (25%) in ωB97M(2) and 0.32 (9.4%) in CCSD(T). On the 3 that burn ligands, the mean absolute error was 1.68 eV (2.7% of the mean size) in ωB97M-V, 1.68 (2.7%) in ωB97M(2) and 0.32 (2.1%) in CCSD(T) (on the 1 that gave a value). No scored case had Rh or Ir.", "enthalpy_at_25_°C_eV": {"CCSD(T)": 4.14, "ωB97M-V": 4.03, "ωB97M(2)": 4.87}}}, "doses": [{"dose": "Ir(CH2CHCH2)(CO)3", "sum": "Ir(CH2CHCH2)(CO)3(g) → Ir(s) + 3/2 C2H2(g) + 3 CO(g) + H2(g)", "steps": [{"step": "Ir(CH2CHCH2)(CO)3(g) → Ir(CH2CHCH2)(CO)3*", "rev-vdW-DF2": [-5.11, 0.0, 3.7, 3.6, 3.6], "r²SCAN+rVV10": [-5.78, 0.0, 3.7, 3.6, 3.6], "optB88-vdW": [-5.0, 0.0, 3.7, 3.6, 3.6], "RPBE": [-2.99, 0.0, 3.7, 3.6, 3.6]}, {"step": "Ir(CH2CHCH2)(CO)3* → Ir(CH2CHCH)(CO)3* + H*", "rev-vdW-DF2": [-0.47, 0.5, 9.5, 10.1, 10.5], "r²SCAN+rVV10": [-0.56, 0.44, 10.2, 10.7, 11.0], "optB88-vdW": [-0.38, 0.66, 7.9, 8.8, 9.4], "RPBE": [-0.38, 0.63, 8.1, 9.0, 9.6], "bonds_at_the_saddle": "C–H 1.45 Å", "log10_prefactor": 14.5}, {"step": "Ir(CH2CHCH)(CO)3* → Ir(CO)3* + CH2CHCH*", "rev-vdW-DF2": [-0.39, 0.14, 11.3, 11.6, 11.7], "r²SCAN+rVV10": [-0.52, 0.13, 11.4, 11.6, 11.8], "optB88-vdW": [-0.35, 0.13, 11.3, 11.6, 11.8], "RPBE": [-0.43, 0.12, 11.5, 11.8, 11.9], "bonds_at_the_saddle": "Ir–C 2.59 Å", "log10_prefactor": 12.8}, {"step": "Ir(CO)3* → Ir(CO)2* + CO*", "rev-vdW-DF2": [-0.24, 0.15, 11.9, 12.1, 12.4], "r²SCAN+rVV10": [-0.27, 0.14, 11.9, 12.2, 12.4], "optB88-vdW": [-0.3, 0.1, 12.4, 12.6, 12.7], "RPBE": [-0.46, 0.02, 13.0, 13.1, 13.1], "bonds_at_the_saddle": "Ir–C 2.49 Å", "log10_prefactor": 13.5}, {"step": "Ir(CO)2* → Ir(CO)* + CO*", "note": "Its top is the highest of several saddles.", "rev-vdW-DF2": [-0.19, 0.08, 11.7, 11.9, 11.9], "r²SCAN+rVV10": [-0.24, 0.09, 11.7, 11.8, 11.9], "optB88-vdW": [-0.21, 0.1, 11.6, 11.7, 11.8], "RPBE": [-0.19, 0.19, 10.6, 11.0, 11.2], "bonds_at_the_saddle": "Ir–C 2.16 Å", "log10_prefactor": 12.6}, {"step": "CH2CHCH* → CHCHCH* + H*", "rev-vdW-DF2": [-0.57, 0.08, 12.8, 12.9, 12.9], "r²SCAN+rVV10": [-0.63, 0.07, 13.0, 13.0, 13.0], "optB88-vdW": [-0.56, 0.1, 12.6, 12.7, 12.7], "RPBE": [-0.53, 0.1, 12.6, 12.7, 12.8], "bonds_at_the_saddle": "C–H 1.47 Å", "log10_prefactor": 13.6}, {"step": "CHCHCH* → C2H2* + CH*", "rev-vdW-DF2": [-0.63, 0.96, 3.3, 5.0, 6.2], "r²SCAN+rVV10": [-0.71, 0.93, 3.6, 5.2, 6.4], "optB88-vdW": [-0.52, 1.0, 2.8, 4.6, 5.9], "RPBE": [-0.61, 0.99, 3.0, 4.8, 6.0], "bonds_at_the_saddle": "C–C 2.02 Å", "log10_prefactor": 13.4}, {"step": "Ir(CO)* → Ir* + CO*", "rev-vdW-DF2": [-0.05, 0.49, 7.5, 8.4, 9.0], "r²SCAN+rVV10": [-0.08, 0.48, 7.6, 8.4, 9.0], "optB88-vdW": [-0.08, 0.49, 7.5, 8.3, 9.0], "RPBE": [0.03, 0.63, 6.0, 7.1, 7.9], "bonds_at_the_saddle": "Ir–C 2.40 Å", "log10_prefactor": 12.6}, {"step": "CO* → CO(g)", "times": "3", "rev-vdW-DF2": [2.24, 2.24, -7.5, -3.5, -0.7], "r²SCAN+rVV10": [2.48, 2.48, -10.0, -5.6, -2.5], "optB88-vdW": [2.2, 2.2, -7.1, -3.2, -0.4], "RPBE": [1.87, 1.87, -3.6, -0.3, 2.0], "log10_prefactor": 16.2}, {"step": "CH* → C* + H*", "times": "1/2", "rev-vdW-DF2": [0.09, 1.03, 3.5, 5.2, 6.5], "r²SCAN+rVV10": [0.01, 1.06, 3.3, 5.0, 6.3], "optB88-vdW": [0.13, 1.09, 2.9, 4.8, 6.1], "RPBE": [0.14, 1.08, 3.0, 4.8, 6.1], "bonds_at_the_saddle": "C–H 1.46 Å", "log10_prefactor": 14.3}, {"step": "CH* + C* → CHC*", "times": "1/2", "rev-vdW-DF2": [0.58, 1.93, -7.6, -4.0, -1.4], "r²SCAN+rVV10": [0.71, 2.06, -8.9, -5.1, -2.4], "optB88-vdW": [0.47, 1.88, -7.0, -3.5, -1.0], "RPBE": [0.56, 1.91, -7.3, -3.8, -1.3], "bonds_at_the_saddle": "C–C 1.95 Å", "log10_prefactor": 13.0}, {"step": "CHC* + H* → C2H2*", "times": "1/2", "rev-vdW-DF2": [-0.21, 0.73, 5.1, 6.5, 7.4], "r²SCAN+rVV10": [-0.11, 0.81, 4.2, 5.8, 6.8], "optB88-vdW": [-0.27, 0.73, 5.1, 6.5, 7.4], "RPBE": [-0.26, 0.72, 5.2, 6.6, 7.5], "bonds_at_the_saddle": "C–H 1.47 Å", "log10_prefactor": 12.9}, {"step": "C2H2* → C2H2(g)", "times": "3/2", "rev-vdW-DF2": [3.71, 3.71, -21.8, -15.0, -10.3], "r²SCAN+rVV10": [4.03, 4.03, -25.2, -17.8, -12.7], "optB88-vdW": [3.55, 3.55, -20.1, -13.6, -9.0], "RPBE": [2.96, 2.96, -13.8, -8.4, -4.6], "log10_prefactor": 17.6}, {"step": "2 H* → H2*, with no saddle by assumption", "note": "Many starts of H2* fell apart as they relaxed on the learned potential PET-MAD, so the simulation lets it split and rejoin with no saddle, beside any path that has one. DFT didn't test that.", "reaction_energy_eV": {"rev-vdW-DF2": 1.24, "r²SCAN+rVV10": 1.51, "optB88-vdW": 1.13, "RPBE": 1.04}}, {"step": "H2* → H2(g)", "rev-vdW-DF2": [0.05, 0.05, 11.7, 11.6, 11.6], "r²SCAN+rVV10": [0.07, 0.07, 11.5, 11.5, 11.4], "optB88-vdW": [0.06, 0.06, 11.5, 11.5, 11.5], "RPBE": [-0.03, 0.0, 12.6, 12.3, 12.2], "log10_prefactor": 12.1}, {"step": "Ir* → Ir(s)", "reaction_energy_eV": {"rev-vdW-DF2": -0.85, "r²SCAN+rVV10": -0.91, "optB88-vdW": -0.74, "RPBE": -0.7}}]}]}, "competing_reactions": {"fastest_steps_of_each_reactant_and_ligand": {"Ir(CH2CHCH2)(CO)3*": [{"step": "Ir(CH2CHCH2)(CO)3* → Ir(CH2CHCH2)(CO)* + 2 CO*, with no saddle by assumption", "note": "Many starts of Ir(CH2CHCH2)(CO)3* fell apart as they relaxed on the learned potential PET-MAD, so the simulation lets it split and rejoin with no saddle, beside any path that has one. DFT didn't test that.", "reaction_energy_eV": {"rev-vdW-DF2": -0.91, "r²SCAN+rVV10": -1.05, "optB88-vdW": -0.92, "RPBE": -1.1}}, {"step": "Ir(CH2CHCH2)(CO)3* → Ir(CH2CHCH2)(CO)2* + CO*", "rev-vdW-DF2": [-0.4, 0.08, 12.3, 12.4, 12.5], "r²SCAN+rVV10": [-0.45, 0.06, 12.5, 12.6, 12.7], "optB88-vdW": [-0.43, 0.07, 12.4, 12.5, 12.6], "RPBE": [-0.59, 0.04, 12.7, 12.7, 12.8], "bonds_at_the_saddle": "Ir–C 2.50 Å", "log10_prefactor": 13.1}, {"step": "Ir(CH2CHCH2)(CO)3* → Ir(CH2CHCH)(CO)3* + H*", "values": "as above"}, {"step": "Ir(CH2CHCH2)(CO)3* → Ir(CH2CHCH2)(CO)3(g)", "rev-vdW-DF2": [5.11, 5.11, -34.2, -24.8, -18.2], "r²SCAN+rVV10": [5.78, 5.78, -41.3, -30.7, -23.2], "optB88-vdW": [5.0, 5.0, -33.0, -23.8, -17.4], "RPBE": [2.99, 2.99, -11.7, -6.2, -2.4], "log10_prefactor": 20.1}], "CH3OH*": [{"step": "CH3OH* → CH3OH(g)", "rev-vdW-DF2": [0.76, 0.76, 8.8, 10.0, 10.9], "r²SCAN+rVV10": [0.93, 0.93, 6.9, 8.5, 9.5], "optB88-vdW": [0.78, 0.78, 8.5, 9.8, 10.7], "RPBE": [0.13, 0.13, 13.0, 13.1, 13.1], "log10_prefactor": 16.7}, {"step": "CH3OH* → CH3O* + H*", "rev-vdW-DF2": [-0.47, 0.49, 9.1, 9.7, 10.1], "r²SCAN+rVV10": [-0.6, 0.49, 9.1, 9.7, 10.1], "optB88-vdW": [-0.45, 0.54, 8.5, 9.2, 9.7], "RPBE": [-0.26, 0.68, 7.1, 8.1, 8.7], "bonds_at_the_saddle": "O–H 1.28 Å", "log10_prefactor": 14.0}, {"step": "CH3OH* → CH2OH* + H*", "rev-vdW-DF2": [-0.49, 0.53, 7.7, 8.4, 8.9], "r²SCAN+rVV10": [-0.62, 0.48, 8.2, 8.8, 9.3], "optB88-vdW": [-0.41, 0.63, 6.6, 7.5, 8.1], "RPBE": [-0.27, 0.72, 5.6, 6.7, 7.5], "bonds_at_the_saddle": "C–H 1.38 Å", "log10_prefactor": 13.1}], "CH2CHCH2*": [{"step": "CH2CHCH2* → CH2CHCH* + H*", "rev-vdW-DF2": [-0.36, 0.31, 10.9, 11.3, 11.6], "r²SCAN+rVV10": [-0.56, 0.23, 11.8, 12.0, 12.2], "optB88-vdW": [-0.23, 0.39, 10.0, 10.6, 11.0], "RPBE": [-0.2, 0.38, 10.1, 10.7, 11.0], "bonds_at_the_saddle": "C–H 1.51 Å", "log10_prefactor": 14.0}], "CO*": [{"step": "CO* → CO(g)", "values": "as above"}, {"step": "CO* → C* + O*", "rev-vdW-DF2": [0.7, 2.12, -10.3, -6.5, -3.8], "r²SCAN+rVV10": [0.64, 2.19, -11.0, -7.1, -4.3], "optB88-vdW": [0.81, 2.15, -10.7, -6.8, -4.0], "RPBE": [1.04, 2.48, -14.2, -9.7, -6.5], "bonds_at_the_saddle": "C–O 2.00 Å", "log10_prefactor": 12.1}]}, "the_precursor_alone": {"about": "One dose and purge of the precursor on the clean face at 400 °C, in rev-vdW-DF2's simulation.", "gases_given_off_less_taken_up_per_nm2": {"CO(g)": 230, "C2H2(g)": 110, "H2(g)": 80, "Ir(CH2CHCH2)(CO)3(g)": -76}, "left_on_each_nm2": {"C*": 3.4, "CHC*": 1.9, "C2*": 1.5}, "doubt": "For its gases to leave at 400 °C, the model's crowding has to weaken their binding: C2H2's by at least 1.2 eV. On a real face they may stay, or react in another way.", "one_of_its_routes": "Ir(CH2CHCH2)(CO)3(g) → Ir(s) + 3/2 C2H2(g) + 3 CO(g) + H2(g)", "steps": [{"step": "Ir(CH2CHCH2)(CO)3(g) → Ir(CH2CHCH2)(CO)3*", "values": "as above"}, {"step": "Ir(CH2CHCH2)(CO)3* → Ir(CH2CHCH)(CO)3* + H*", "values": "as above"}, {"step": "Ir(CH2CHCH)(CO)3* → Ir(CO)3* + CH2CHCH*", "values": "as above"}, {"step": "Ir(CO)3* → Ir(CO)2* + CO*", "values": "as above"}, {"step": "Ir(CO)2* → Ir(CO)* + CO*", "values": "as above"}, {"step": "CH2CHCH* → CHCHCH* + H*", "values": "as above"}, {"step": "CHCHCH* → C2H2* + CH*", "values": "as above"}, {"step": "Ir(CO)* → Ir* + CO*", "values": "as above"}, {"step": "CO* → CO(g)", "times": "3", "values": "as above"}, {"step": "CH* → C* + H*", "times": "1/2", "values": "as above"}, {"step": "CH* + C* → CHC*", "times": "1/2", "values": "as above"}, {"step": "CHC* + H* → C2H2*", "times": "1/2", "values": "as above"}, {"step": "C2H2* → C2H2(g)", "times": "3/2", "values": "as above"}, {"step": "2 H* → H2*, with no saddle by assumption", "values": "as above"}, {"step": "H2* → H2(g)", "values": "as above"}, {"step": "Ir* → Ir(s)", "values": "as above"}]}, "by_thermodynamics": {"about": "Each reactant's most favourable overall reaction by itself or with the film, whatever its rate, among the calculated solids and this network's gases, by rev-vdW-DF2's free energy at 300 °C.", "Ir(CH2CHCH2)(CO)3": {"reaction": "Ir(CH2CHCH2)(CO)3(g) → Ir(s) + 13/4 C(s) + 3/2 CO2(g) + 5/4 CH4(g)", "electronic energy, and free energy at 200, 300 and 400 °C with each gas at 1 bar, in eV": {"rev-vdW-DF2": [-3.53, -4.22, -4.36, -4.49], "r²SCAN+rVV10": [-3.64, -4.33, -4.47, -4.6], "optB88-vdW": [-3.45, -4.14, -4.28, -4.41], "RPBE": [-2.73, -3.43, -3.56, -3.69]}, "agreement": "The functionals agree on the sign at 300 °C, where they differ by up to 0.91 eV, or 22% of its mean size."}, "CH3OH": {"reaction": "CH3OH(g) → 1/4 CO2(g) + 3/4 CH4(g) + 1/2 H2O(g)", "electronic energy, and free energy at 200, 300 and 400 °C with each gas at 1 bar, in eV": {"rev-vdW-DF2": [-0.68, -0.99, -1.04, -1.09], "r²SCAN+rVV10": [-0.7, -1.01, -1.06, -1.11], "optB88-vdW": [-0.68, -0.99, -1.04, -1.1], "RPBE": [-0.78, -1.09, -1.15, -1.2]}, "agreement": "The functionals agree on the sign at 300 °C, where they differ by up to 0.11 eV, or 10% of its mean size."}}, "decomposition_in_the_gas": {"method": "Single points in Gaussian bases in our DFT code, on PBE0-D3(BJ) structures, for the single steps that a search with the learned potential OrbMol-v2 found likeliest. Saddles have transition-state theory's rates, and bonds that break without one a ceiling, from rejoining at every collision. The rates are for 10 Pa of the vapour in 100 Pa of N2, and are forward ones alone, so less is lost where the products rejoin. Surfaces, chains and routes of several steps aren't counted, and can be far faster. Against 5 measured rates of silanes' and aluminium alkyls' eliminations at high pressure, the rates were off by a mean factor of 18.1 in ωB97M-V, 19.8 in PBE0-D3(BJ) and 86.0 in r²SCAN-D4. As free-energy barriers, in ωB97M-V, 8 differences between them of over 0.2 eV (0.68 on average) were 29% off, and 100% had the right sign. So ωB97M-V missed our pass mark (tenfold, with differences under 50% off and 85% right in sign). No transition metal's rate was checked, nor the slowing at low pressure. These rates aren't in the simulation.", "Ir(CH2CHCH2)(CO)3": {"fastest_at_400_°C": "Ir(CH2CHCH2)(CO)3 → Ir(CH2CHCH2)(CO)2 + CO", "log10 of a ceiling on the calculated channels' forward rate per second at 200, 300 and 400 °C": {"ωB97M-V": [6.3, 6.6, 6.7], "PBE0-D3(BJ)": [5.6, 6.2, 6.6], "r²SCAN-D4": [5.3, 6.1, 6.5], "ωB97M(2)": [5.9, 6.4, 6.7], "CCSD(T)": [6.3, 6.7, 6.7]}}, "CH3OH": {"fastest_at_400_°C": "CH3OH → CH3 + OH", "log10 of a ceiling on the calculated channels' forward rate per second at 200, 300 and 400 °C": {"ωB97M-V": [-27.2, -20.1, -15.0], "PBE0-D3(BJ)": [-26.3, -19.3, -14.4], "r²SCAN-D4": [-24.5, -17.9, -13.2], "ωB97M(2)": [-27.5, -20.3, -15.2], "CCSD(T)": [-26.8, -19.7, -14.8]}}}}, "simulated_growth": {"about": "Simulated every 25 °C. Growth is the metal's atoms a nm² in the last cycle, and counts from 0.15. It's unlimited, as in chemical vapour deposition, if it's over 30 or if a dose of the precursor by itself still deposits over a quarter as much after 200 to 1,900 s of it, on the shared steps, which lack any traps or routes that this cycle's add. That deposit may then still be changing, by tenfold or more. What one reactant deposits otherwise is named at about that share, and etching is a net loss of the metal. Such rates assume an endless supply of gas. Self-limited growth needn't be saturated, since the cycle may clear the residues that stop a reactant by itself. A window is where growth is self-limited, the metal's share of the deposit is within 9 at.% of the film's, the precursor doesn't go on depositing with its residues, and no foreign solid is named. One is named only if it's favoured at the end of every dose (in unlimited growth, of the precursor's), among the elements and the incomplete set of compounds, nearly all binary, that were calculated. The face also has to hold over one atom a nm² of each of its foreign elements, even if only in whole ligands, so a solid may be favoured within a window too. Of several, the one that gains most for each of its atoms is named, though another may be more stable. All four functionals put every checked deposition from a halide, a carbonyl or RuO4 too far uphill, by about half of its enthalpy's mean size, so a lack of growth, or etching, may be false even where they agree.", "doubt": "As the precursor lands, a ligand already lets go of much of its hold on the metal, so its binding includes that, and its first barriers aren't those of the whole molecule. Whether a search finds such a form is partly chance, and can make similar precursors' binding differ by over 2 eV. The precursor's carbon has no sink in the model's main runs, so any that stays shuts the face, and limits the growth by assumption. A lack of deposition by the precursor alone, or a window's upper end, is therefore no sign that it's stable. In the other limit, if its carbon can also become graphite with no barrier, which may be too easy, the precursor alone first goes on depositing at 175 °C in rev-vdW-DF2. Only bare C atoms and chains become graphite, so any other fragments can jam the face, and delay that by over 100 K.", "rev-vdW-DF2": {"outcomes": {"50 to 225 °C": "no growth of Ir, with solid C favoured", "250 to 650 °C": "unlimited growth, with solid C favoured"}, "°C": [100, 150, 200, 250, 300, 350, 400], "Ir in a cycle": [0, 0, 0.013, 0.17, 2.3, 17, 72], "Ir from the precursor alone, with no sink for its carbon": [0, 0, 0.014, 0.17, 2.3, 17, 73], "Ir from the precursor alone, if its residues can form solids, and its carbon graphite, with no barrier": [0, 0.14, 5.9, 38, 440, 3800, 25000], "C left in broken ligands by its first dose": [15, 15, 13, 12, 12, 12, 10], "at_225_°C_where_the_cycles_give_no_growth": {"left_on_each_nm2": {"CHC*": 5.2, "C*": 2.3, "CCO*": 0.061}, "most_limiting_step": "C2H2* → C2H2(g), in the dose and purge of Ir(CH2CHCH2)(CO)3. Its barrier on the bare face is 3.71 eV. Made ten times faster both ways, it raises the growth a few cycles later from 0.035 to 0.32, the most of 9 tried that pile up no residue. Over the last 20 of 200 more cycles the mean growth is 0.27 with that haste, and 0.035 without."}}, "r²SCAN+rVV10": {"outcomes": {"50 to 275 °C": "no growth of Ir, with solid C favoured", "300 to 650 °C": "unlimited growth, with solid C favoured"}, "°C": [100, 150, 200, 250, 300, 350, 400], "Ir in a cycle": [0, 0, 0.0074, 0.037, 0.65, 6.4, 41], "Ir from the precursor alone, with no sink for its carbon": [0, 0, 0.008, 0.048, 0.66, 6.9, 44], "Ir from the precursor alone, if its residues can form solids, and its carbon graphite, with no barrier": [0, 0.038, 4.1, 18, 200, 1800, 11000], "C left in broken ligands by its first dose": [9.3, 15, 14, 13, 13, 12, 12], "at_275_°C_where_the_cycles_give_no_growth": {"left_on_each_nm2": {"CHC*": 5.9, "C*": 1.2, "H*": 0.076}, "most_limiting_step": "C2H2* → C2H2(g), in the dose and purge of Ir(CH2CHCH2)(CO)3. Its barrier on the bare face is 4.03 eV. Made ten times faster both ways, it raises the growth a few cycles later from 0.14 to 1.3, the most of 8 tried that pile up no residue. Over the last 20 of 200 more cycles the mean growth is 1.3 with that haste, and 0.14 without."}}, "optB88-vdW": {"outcomes": {"50 to 200 °C": "no growth of Ir, with solid C favoured", "225 to 650 °C": "unlimited growth, with solid C favoured"}, "°C": [100, 150, 200, 250, 300, 350, 400], "Ir in a cycle": [0, 0.028, 0.15, 2.9, 18, 59, 170], "Ir from the precursor alone, with no sink for its carbon": [0, 0, 0.23, 3.1, 20, 63, 180], "Ir from the precursor alone, if its residues can form solids, and its carbon graphite, with no barrier": [0, 0.051, 5.2, 20, 230, 2200, 14000], "earlier_cycles_that_did_grow_where_the_last_doesn't,_if_ten_or_more": {"50 °C": 11, "200 °C": 33}, "C left in broken ligands by its first dose": [15, 15, 14, 12, 12, 11, 9.3], "at_200_°C_where_the_cycles_give_no_growth": {"left_on_each_nm2": {"CHC*": 4.4, "C*": 2.8, "CCO*": 0.49, "C2H2*": 0.12}, "most_limiting_step": "C2H2* → C2H2(g), in the dose and purge of Ir(CH2CHCH2)(CO)3. Its barrier on the bare face is 3.55 eV. Made ten times faster both ways, it raises the growth a few cycles later from 0.15 to 1.1, the most of 10 tried that pile up no residue. Over the last 20 of 200 more cycles the mean growth is 0.82 with that haste, and 0.15 without."}}, "RPBE": {"outcomes": {"50 to 650 °C": "no growth of Ir, with solid C favoured"}, "°C": [100, 150, 200, 250, 300, 350, 400], "Ir in a cycle": [0, 0, 0.0065, 0, 0, 0, 0], "Ir from the precursor alone, with no sink for its carbon": [0, 0, 0.0063, 0.0071, 0, 0, 0], "Ir from the precursor alone, if its residues can form solids, and its carbon graphite, with no barrier": [0.029, 0.2, 6.5, 57, 630, 5000, 28000], "C left in broken ligands by its first dose": [11, 11, 9.8, 9.8, 8.2, 6.9, 7.0], "at_400_°C_where_the_cycles_give_no_growth": {"left_on_each_nm2": {"C*": 6.6, "C2*": 0.19}, "most_limiting_step": "Ir(CH2CHCH2)(CO)3* → Ir(CH2CHCH)(CO)3* + H*, in the dose and purge of Ir(CH2CHCH2)(CO)3. Its barrier on the bare face is 0.63 eV. Made ten times faster both ways, it raises the growth a few cycles later from 3e-06 to 3e-05, the most of 15 tried that pile up no residue. Over the last 20 of 200 more cycles the mean growth is 3.8e-05 with that haste, and 3.1e-06 without."}}, "rev-vdW-DF2, if every adsorbate crowds every other": {"50 to 225 °C": "no growth of Ir, with solid C favoured", "250 to 650 °C": "unlimited growth, with solid C favoured"}}, "one_simulated_cycle": {"about": "Cycle 100 of rev-vdW-DF2's simulation at 250 °C, on each nm². Only the largest amounts are given.", "doses": [{"dose": "Ir(CH2CHCH2)(CO)3", "gases_given_off_less_taken_up": {"CO(g)": 0.45, "C2H2(g)": 0.25, "Ir(CH2CHCH2)(CO)3(g)": -0.17, "H2(g)": 0.16}, "left_after_its_purge": {"CHC*": 4.8, "C*": 2.7, "CCO*": 0.083}}, {"dose": "CH3OH", "gases_given_off_less_taken_up": {"CO(g)": 0.066, "H2(g)": 0.0079, "C2H2(g)": 0.006}, "left_after_its_purge": {"CHC*": 4.8, "C*": 2.8}}]}, "simulated_window_up_to_400_°C": {"rev-vdW-DF2": "none", "r²SCAN+rVV10": "none", "optB88-vdW": "none", "RPBE": "none", "agreement": "No functional has one.", "rev-vdW-DF2, if every adsorbate crowds every other": "none", "rev-vdW-DF2, if the steps whose tops weren't found have no barrier": "none"}}